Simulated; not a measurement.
{"compound": "B3N3Cl6", "formula": "B3Cl6N3", "g_per_mol": 287.2, "smiles": "ClB1N(Cl)B(Cl)N(Cl)B(Cl)N1Cl", "crystal": "The start is a measured structure (Groeneveld et al., 1972, doi:10.1107/S0567740872005540; COD 2105409). As it's used here, it's in R3 and is made of molecules, with 1 B3Cl6N3 in a primitive cell.", "method": "Plane-wave PAW DFT in VASP 6.6.1, at 520 eV, without spin–orbit coupling. rev-vdW-DF2 relaxed the crystal, with its cell and in its starting symmetry unless a mode at Γ proved clearly unstable, and the free molecule. r²SCAN-D4, r²SCAN+rVV10 and, in all but the dearest crystals, PBE0-D4 are single points on those structures. The compound is taken to stay this crystal and to evaporate whole: melting, other crystal forms, the loss of a ligand and decomposition weren't calculated, so a value doesn't show that it can be sublimed. Each molecule is in a cube that keeps it over 9 Å from its images, with a dipole correction. The crystal's k-mesh is 3×3×3 for its energies, in a primitive cell of 6.1×6.1×6.1 Å. PBE0's exact exchange is cut off at 7 Å in both phases. No larger or smaller molecule was tried in the vapour. Every method shares rev-vdW-DF2's harmonic vibrations. The crystal has no thermal expansion or disorder, which overstates the entropy of sublimation and the pressure. The gas is ideal, with one conformer and any mirror image. Above its melting point the real pressure is the liquid's, which is lower. The vibrations come from finite differences, of 0.007 Å in the gas and 0.007 Å in the crystal, in a cell of 96 atoms at one k-point, with Phonopy and no dipole–dipole correction. Imaginary modes count as real, and none as under 8 cm⁻¹.", "known_errors": ["In a check against measurements, rev-vdW-DF2 met our marks for enthalpies and temperatures, but missed our mark for changes between like compounds. They're mostly halides, carbonyls, cyclopentadienyls and β-diketonates, with no amide or alkoxide. Some vibrations, single points and gases' shapes were redone after its first scores.", "On 69 measured crystals the enthalpy's mean error was 13% in rev-vdW-DF2, 13% in r²SCAN-D4, 19% in r²SCAN+rVV10 and 11% in PBE0-D4, with biases of +8%, +3%, +17% and +3%. Part of that is the measurements', as two of one compound differ by 13% on average, in the 39 that have several. In rev-vdW-DF2 the change between 92 like pairs was off by 14 kJ/mol (81% of its mean size), with the right sign in 40 of the 53 changes of 10 kJ/mol or more.", "On 29, the kelvins at which a measured pressure is reached were off by 8%, 12%, 8% and 12%, in that order of methods, and the pressures by a mean 1.0, 1.6, 1.0 and 1.7 powers of ten. For the 16 metal-organics, hypothetical packings included, log10 of the calculated pressure over the measured one averaged +1.2, +1.9, +0.1 and +2.4, and 9 M(acac)3's entropies of sublimation were 12 to 20% too high, which r²SCAN+rVV10's high enthalpies offset.", "Hypothetical packings were off by 24% in 25 enthalpies and 15% in 6 temperatures, in rev-vdW-DF2. The worst temperature, ZrBr4's, was off by -44%.", "A second DFT program, our DFT code, repeated 44 early crystals' static energies on the same structures. It differed by a mean 1.5% in r²SCAN+rVV10, but was always lower in rev-vdW-DF2: by 4 to 7% for compounds with carbon, and by up to 18% for halides.", "In small crystals, 680 eV (six tested) or finer grids (five) moved the static energies by 0.6% at most. Another 3 Å on the least vacuum and the mesh's least repeat (eleven) moved them by up to 0.3%, or 2% in SbI3. A larger cell for the vibrations moved six crystals' entropies by up to 1.6%, and their lowest optical modes by up to 7%, but in 39 whose first cell had forces of over 0.04 eV/Å it moved the entropy by up to 6%, and in 17 of those a low mode by 10 to 58%. ", "For a random 30 early molecules of over 35 atoms, a longer search of the gas's shapes, from another seed, gained at most 0.6 kJ/mol (0.3% of the static energy). "], "spin": {"net_unpaired_electrons": "0", "about": "No other spin of the crystal's own molecule was calculated."}, "sublimation": [{"change": "B3N3Cl6, crystal → B3N3Cl6, gas", "static_energy_kJ_per_mol": {"rev-vdW-DF2": 107.7, "r²SCAN-D4": 95.2, "r²SCAN+rVV10": 110.4, "PBE0-D4": 97.7, "range": "15.2 kJ/mol, 15% of their mean size"}, "enthalpy_at_298_K_kJ_per_mol": {"rev-vdW-DF2": 103.0, "r²SCAN-D4": 90.4, "r²SCAN+rVV10": 105.7, "PBE0-D4": 93.0, "range": "15.3 kJ/mol, 16% of their mean size"}, "entropy_at_298_K_and_1_bar_J_per_mol_K": 203, "zero_point_change_kJ_per_mol": -2.6}], "vapour_pressure_over_the_crystal": {"°C": [25, 75, 125, 175], "log10_Pa": {"rev-vdW-DF2": [-2.4, 0.1, 2.0, 3.5], "r²SCAN-D4": [-0.3, 2.0, 3.7, 5.0], "r²SCAN+rVV10": [-2.9, -0.3, 1.7, 3.2], "PBE0-D4": [-0.7, 1.6, 3.4, 4.7], "range": [2.6, 2.3, 2.0, 1.8]}, "K_at_which_it_is_133_Pa_(1_Torr)": {"rev-vdW-DF2": 400, "r²SCAN-D4": 351, "r²SCAN+rVV10": 411, "PBE0-D4": 361, "range": "60 K, 16% of their mean size"}}, "parts_of_the_first_static_energy_kJ_per_mol": {"parting_the_rigid_molecules_in_rev-vdW-DF2": 108.1, "their_relaxing_in_the_gas_in_rev-vdW-DF2": -0.4, "the_D4_term_of_r²SCAN-D4": 56.3, "the_D4_term_of_PBE0-D4": 109.5}, "in_rev-vdW-DF2": {"mean_bonds_Å": {"measured": {"B–Cl": 1.725, "B–N": 1.425}, "relaxed_crystal": {"B–Cl": 1.748, "B–N": 1.443}, "gas": {"B–Cl": 1.745, "B–N": 1.443}}, "crystal": {"density_g_per_cm3": 2.149, "short_contacts_between_molecules_Å": {"Cl···B": 3.47, "Cl···Cl": 3.47, "Cl···N": 3.5}, "lowest_optical_modes_at_Γ_cm-1": "65 80 80 90 90 103 161 194 194 207 207 213", "space_group": "R3", "hall_symbol": "R 3", "cell_Å_and_degrees": [8.806, 8.806, 9.912, 90.0, 90.0, 120.0], "fractional_sites": "Cl 0.7487 0.9397 0.6609; Cl 0.9325 0.1957 0.3339; N 0.7858 0.2704 0.3328; B 0.5234 0.7911 0.6654"}, "gas": {"B3N3Cl6": {"search": "The learned potential OrbMol-v2 relaxed 8 shaken starts, with any groups turned, and no other isomer tried. DFT relaxed the shape that it has in the crystal's start, and the potential's lowest. They ended within 0.3 kJ/mol.", "dipole_D": 0.0, "symmetry_within_0.3_Å": {"symmetry_number": 6}, "lowest_modes_cm-1": "46 46 67 129 187 187 202 202 209 232 232 279", "structure_Å": "Cl -2.237 2.308 -0.175; Cl -0.086 -2.483 -2.047; Cl 2.323 0.175 2.222; Cl -2.256 -0.170 -2.158; Cl 0.083 2.412 1.988; Cl 2.173 -2.242 0.170; N -1.017 -0.077 -0.973; N 0.038 1.088 0.897; N 0.980 -1.011 0.077; B -1.024 1.057 -0.080; B -0.039 -1.137 -0.937; B 1.064 0.080 1.018"}}}, "run_times": ["r²SCAN single point on a molecule, to choose its spin, in VASP (12 atoms): 46 s on 16 vCPUs (AMD EPYC).", "rev-vdW-DF2 relaxation of a crystal and its cell in VASP (12 atoms): 73 s on 16 vCPUs (AMD EPYC).", "rev-vdW-DF2 force constants of a crystal by finite differences in VASP (96 atoms): 1,238 s on 16 vCPUs (AMD EPYC).", "phonons and free energies from the force constants, in Phonopy (12 atoms): 2 s on 4 vCPUs (Intel Xeon).", "single points on a crystal, up to r²SCAN+rVV10, in VASP (12 atoms): 32 s on 16 vCPUs (AMD EPYC).", "single points on a crystal, up to PBE0, in VASP (12 atoms): 250 s on 16 vCPUs (AMD EPYC).", "rev-vdW-DF2 single point on a molecule in its crystal's shape, in VASP (12 atoms): 75 s on 16 vCPUs (Intel Xeon).", "a search of a molecule's shapes, with the learned potential OrbMol-v2 (12 atoms): 16 s on 8 vCPUs (AMD EPYC).", "rev-vdW-DF2 relaxation of a molecule in VASP, 2 runs (12 atoms): 145 to 187 s each on 16 vCPUs (AMD EPYC, Intel Xeon).", "rev-vdW-DF2 force constants of a molecule by finite differences in VASP (12 atoms): 582 s on 16 vCPUs (AMD EPYC).", "single points on a molecule, up to r²SCAN+rVV10, in VASP (12 atoms): 169 s on 16 vCPUs (Intel Xeon).", "single points on a molecule, up to PBE0, in VASP (12 atoms): 64 s on 16 vCPUs (AMD EPYC)."]}